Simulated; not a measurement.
{"formula": "ScGa3N4", "space_group": "Cm", "property": "phonon spectrum", "method": {"name": "harmonic phonons by finite displacements in r²SCAN", "program": "The DFT code for the forces and phonopy 4.13 for the dynamical matrices, with our own scripts for the force constants, their interpolation and the sums", "known_error": "In our tests of r²SCAN on insulators without moments, the highest optical frequency at Γ, without any longitudinal shift, was typically 1.3% from the measured one (91 crystals) and the entropy at 298 K 1.2% (62), with nine in ten within about 6 and 4%, but one soft polar mode was 30% too low. Those tests had phonopy's usual interpolation, and not this one, which hasn't been tested against measurement. It's least sure for the softest sound waves, which it can make too stiff or too soft, and so for the displacements, above all in layers, chains or molecules."}, "notes": ["The force constants are from frozen waves at 12 distinct wavevectors, on a superlattice that is at least 11 Å across.", "The LO–TO splitting is from Born charges and ε∞ found by perturbation theory with r²SCAN.", "The optical frequencies at Γ are without the shift of the longitudinal modes.", "The sums over the modes are given whether or not the crystal survives to each temperature, and leave out anharmonicity and thermal expansion.", "An instability between the calculated wavevectors could be missed, as could a weak one to a uniform strain.", "The Debye temperature is that of a Debye spectrum with the same mean frequency, and can lie far from the usual one, which rests on the sound waves.", "Wavevectors q are in the reciprocal axes of the conventional cell.", "The remaining notes are on the crystal's structure and ground state.", "The gap in r²SCAN is typically 20 to 30% too narrow, by our tests."], "structure": {"cell": {"a": 11.922, "b": 3.263, "c": 5.664, "beta": 118.33}, "sites": [["Sc", "2a", 0, 0, 0], ["Ga", "2a", 0.2433, 0, 0.9038], ["Ga", "2a", 0.4974, 0, 0.4916], ["Ga", "2a", 0.7493, 0, 0.4161], ["N", "2a", 0.057, 0, 0.7067], ["N", "2a", 0.3067, 0, 0.3015], ["N", "2a", 0.5645, 0, 0.242], ["N", "2a", 0.8014, 0, 0.8011]], "relaxed_in": "r²SCAN", "starting_structure": "an ordered model of a disordered alloy, made by putting other elements into a structure from the Materials Project or the Crystallography Open Database and relaxing it with the learned potential PET-OMat"}, "values": {"has_imaginary_modes": false, "highest_frequency_cm-1": 742, "optical_frequencies_at_gamma_cm-1": [140, 143, 160, 164, 165, 182, 312, 344, 364, 490, 502, 502, 530, 548, 553, 567, 591, 597, 642, 655, 700], "highest_longitudinal_frequency_at_gamma_cm-1": 739, "frequencies_at_zone_boundary_cm-1": {"q = (0, 0, 1/2)": [93, 97, 129, 129, 162, 175, 200, 206, 222, 261, 296, 314, 506, 509, 522, 547, 548, 579, 583, 598, 652, 656, 695, 742], "q = (1, 0, 0)": [94, 95, 114, 116, 133, 177, 198, 209, 227, 265, 291, 340, 496, 502, 523, 537, 554, 572, 595, 598, 631, 677, 687, 721], "q = (1, 0, 1/2)": [103, 106, 121, 127, 159, 176, 202, 206, 223, 268, 279, 318, 499, 513, 522, 542, 547, 580, 598, 600, 644, 670, 691, 734], "q = (1/2, 1/2, 1/2)": [134, 156, 164, 167, 182, 184, 201, 240, 289, 322, 326, 384, 518, 528, 540, 555, 567, 580, 586, 609, 635, 646, 674, 694], "q = (1/2, 1/2, 0)": [146, 155, 182, 192, 199, 213, 224, 255, 278, 296, 300, 370, 517, 540, 553, 566, 570, 593, 609, 610, 628, 640, 675, 687]}, "dispersion_cm-1": {"(ζ, 0, 0)": {"ζ = 0": [0, 0, 0, 140, 143, 160, 164, 165, 181, 312, 344, 364, 501, 502, 530, 548, 548, 560, 587, 597, 640, 653, 700, 723], "ζ = 1/4*": [28, 29, 61, 138, 141, 156, 157, 182, 186, 307, 339, 361, 500, 503, 530, 543, 550, 564, 588, 597, 639, 655, 699, 723], "ζ = 1/2*": [54, 57, 119, 132, 135, 146, 165, 193, 207, 292, 325, 353, 499, 504, 528, 537, 552, 570, 592, 597, 636, 662, 696, 723], "ζ = 3/4*": [79, 81, 123, 124, 137, 163, 185, 196, 228, 272, 304, 344, 497, 503, 525, 536, 554, 572, 596, 596, 633, 670, 691, 722], "ζ = 1": [94, 95, 114, 116, 133, 177, 198, 209, 227, 265, 291, 340, 496, 502, 523, 537, 554, 572, 595, 598, 631, 677, 687, 721]}, "(0, ζ, 0)": {"ζ = 0": [0, 0, 0, 140, 143, 160, 164, 165, 182, 312, 344, 364, 490, 502, 526, 537, 553, 567, 567, 591, 642, 655, 700, 739], "ζ = 1/4*": [95, 98, 142, 154, 170, 179, 214, 219, 269, 292, 319, 347, 496, 518, 530, 556, 579, 591, 594, 612, 631, 642, 681, 725], "ζ = 1/2*": [144, 157, 175, 184, 204, 218, 239, 255, 263, 294, 305, 371, 521, 534, 555, 563, 574, 597, 606, 612, 621, 644, 675, 685], "ζ = 3/4*": [136, 151, 157, 161, 198, 201, 217, 243, 258, 270, 282, 321, 513, 537, 547, 563, 570, 575, 593, 611, 622, 665, 688, 706], "ζ = 1": [94, 95, 114, 116, 133, 177, 198, 209, 227, 265, 291, 340, 496, 502, 523, 537, 554, 572, 595, 598, 631, 677, 687, 721]}, "(0, 0, ζ)": {"ζ = 0": [0, 0, 0, 140, 143, 160, 164, 165, 181, 312, 344, 365, 497, 502, 530, 537, 548, 557, 575, 597, 642, 655, 697, 738], "ζ = 1/8*": [29, 30, 62, 142, 151, 158, 161, 173, 182, 306, 339, 359, 499, 504, 529, 538, 549, 559, 576, 597, 644, 655, 697, 738], "ζ = 1/4*": [57, 58, 122, 144, 149, 155, 174, 181, 191, 290, 327, 344, 503, 506, 526, 541, 549, 566, 578, 598, 648, 656, 697, 739], "ζ = 3/8*": [81, 83, 137, 138, 158, 172, 177, 197, 214, 270, 310, 324, 506, 509, 523, 545, 549, 575, 581, 598, 651, 656, 696, 741], "ζ = 1/2": [93, 97, 129, 129, 162, 175, 200, 206, 222, 261, 296, 314, 506, 509, 522, 547, 548, 579, 583, 598, 652, 656, 695, 742]}}, "density_of_states": {"bin_width_cm-1": 40, "percent_of_modes": [0, 1, 3, 10, 12, 8, 5, 7, 3, 1, 0, 0, 5, 12, 12, 7, 6, 6, 1]}, "mean_frequency_cm-1": 404, "mean_frequency_by_element_cm-1": {"Sc": 311, "Ga": 228, "N": 558}, "debye_temperature_of_the_mean_frequency_K": 774, "widest_gap_cm-1": 106, "branch_groups": [{"branches": 12, "range_cm-1": [0, 384], "kinetic_energy_percent": {"Ga": 70, "Sc": 20}}, {"branches": 12, "range_cm-1": [490, 742], "kinetic_energy_percent": {"N": 90}}], "zero_point_energy_meV_per_atom": 75.1, "vibrational_free_energy_meV_per_atom": {"50 K": 75, "100 K": 74, "200 K": 67, "298 K": 53, "600 K": -23, "1000 K": -179}, "vibrational_entropy_J_per_K_mol_atoms": {"50 K": 0.7, "100 K": 3.5, "200 K": 10.3, "298 K": 16.6, "600 K": 31.1, "1000 K": 43.1}, "isochoric_heat_capacity_J_per_K_mol_atoms": {"50 K": 2.0, "100 K": 6.6, "200 K": 13.5, "298 K": 17.9, "600 K": 22.7, "1000 K": 24.1}, "isochoric_specific_heat_at_298_K_J_per_g_K": 0.462, "mean_on_site_force_constant_N_per_m": {"Sc": 325, "Ga": 267, "N": 272}, "rms_displacement_along_one_axis_at_298_K_Å": {"Sc": 0.064, "Ga": 0.062, "N": 0.068}, "rms_displacement_along_one_axis_at_0_K_Å": {"Sc": 0.04, "Ga": 0.036, "N": 0.051}, "rms_displacement_by_axis_at_298_K_Å": {"Sc": {"a": 0.068, "b": 0.062, "c": 0.063}, "Ga": {"a": 0.063, "b": 0.062, "c": 0.062}, "N": {"a": 0.068, "b": 0.068, "c": 0.067}}}, "ground_state": {"method": "r²SCAN", "program": "dft", "energy_above_hull_meV_per_atom": 135, "magnetic_order": "none"}, "notes_on_the_results": {"notes": ["For the interpolation, each force constant, apart from the dipoles' part, which is summed by Ewald's method, is shared among its pair's periodic images, with weights that fall as the seventh power of their distance, and the shares are then adjusted to meet Born and Huang's conditions of rotational invariance and zero stress. That leaves the modes at the superlattice's own wavevectors as they were calculated.", "The zone's boundary is listed only where a wave doubles the cell. The softest mode there has 70% of its kinetic energy on Ga, 17% on N and 13% on Sc, and moves the atoms mostly along b.", "The dispersion's lines are in the reciprocal axes of the conventional cell, and run from Γ up to the wave that doubles the primitive cell. A point with * is interpolated, which is least sure for the lowest branches, and can make a real mode imaginary, or an imaginary one real. At ζ = 0 the longitudinal modes have their shift for that direction."]}, "run_times": {"this_property": ["r²SCAN single point, 131 runs: from 11 s (8 atoms, 192 k-points) to 31 s (16 atoms, 96 k-points) on 4 vCPUs (AMD EPYC), summing to 49 min.", "r²SCAN single point, 108 runs: from 11 s (24 atoms, 64 k-points) to 65 s (48 atoms, 32 k-points) on 16 vCPUs (AMD EPYC), summing to 52 min.", "r²SCAN DFPT permittivity and Born charges with their ground state (8 atoms, 160 k-points, further k-points of its own for the field's response): 51 s on 4 vCPUs (Intel Xeon 6975P-C).", "phonopy, phonon spectrum and thermal properties from given force constants (8 atoms): 4 s on 4 vCPUs (AMD EPYC).", "phonopy, phonon spectrum and thermal properties from given force constants (8 atoms): 31 s on 1 vCPU (Intel Xeon).", "phonopy, phonon density of states from given force constants (8 atoms): 14 s on 1 vCPU (Intel Xeon).", "phonopy, phonon dispersion from given force constants (8 atoms): 1 s on 1 vCPU (Intel Xeon).", "Together these used 17 vCPU-hours."]}}